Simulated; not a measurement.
{"formula": "Ca2Cu2Ga", "space_group": "C2/c", "property": "plasma frequency and Fermi velocity", "method": {"name": "r²SCAN", "program": "The DFT code and BoltzTraP2 26.3.1", "known_error": "In our tests on 28 metals, its plasma frequencies missed the measured ones by 13% in the median and were mostly too high, most of all in the magnets Fe and FeSn, at 1.7 and 2.6 times the measured."}, "notes": ["BoltzTraP2 interpolated the bands from 16502 irreducible k-points. The sums over the Fermi surface are at 300 K, without spin–orbit coupling. The plasma frequency is Drude's, unscreened. All electrons are taken to have one mean free path λ, which isn't calculated. Correlations that make electrons heavier are left out."], "caution": "The crystal's structure or ground state is in some doubt; see the notes after the results.", "values": {"plasma_frequency_eV": 3.58, "rms_fermi_velocity_1e5_m_per_s": 4.14, "resistivity_times_mean_free_path_1e-16_ohm_m2": 17.4, "lowest_plasma_frequency_eV": 2.91, "highest_plasma_frequency_eV": 4.56, "resistivity_times_mean_free_path_along_best_axis_1e-16_ohm_m2": 11.5, "resistivity_times_mean_free_path_along_worst_axis_1e-16_ohm_m2": 24.8}, "structure": {"cell": {"a": 9.431, "b": 5.608, "c": 7.922, "beta": 102.31}, "sites": [["Ca", "8f", 0.1517, 0.1303, 0.1526], ["Cu", "8f", 0.1285, 0.3684, 0.5], ["Ga", "4e", 0, 0.631, 0.25]], "relaxed_in": "r²SCAN", "starting_structure": "a calculated one from the Alexandria database"}, "ground_state": {"method": "r²SCAN", "program": "dft", "energy_above_hull_meV_per_atom": 12, "magnetic_order": "none"}, "notes_on_the_results": {"notes": ["The plasma frequency is 4.56 eV at 12° from c, 3.04 at 12° from the normal to the bc plane and 2.91 along b, with a root mean square of 3.58. On their own k-mesh, these sums have 0.59 states per eV and atom at the Fermi level.", "The resistivity times λ is 11.5 × 10⁻¹⁶ Ω m² at 10° from c, 22.1 at 10° from the normal to the bc plane and 24.8 along b, with a harmonic mean of 17.4.", "The remaining notes are on the crystal's structure and ground state.", "The crystal lies 12 meV per atom above another structure of this formula, one from the Materials Project in space group Immm."]}, "run_times": {"this_property": ["r²SCAN single point with band energies, 28 runs (10 atoms, 245 k-points): from 12 s (bands at 115 k-points) to 46 s (bands at 1,269 k-points) on 16 vCPUs (AMD EPYC), summing to 14 min.", "BoltzTraP2, band interpolation and Boltzmann transport, 4 runs (10 atoms, 5 bands): from 3 s (115 irreducible k-points) to 25 s (2,114 irreducible k-points) on 4 vCPUs (AMD EPYC), summing to 38 s.", "BoltzTraP2, band interpolation and Boltzmann transport, 2 runs (10 atoms, 5 bands): 2.0 min (5,969 irreducible k-points) and 16 min (16,502 irreducible k-points) on 32 vCPUs.", "Together these used 13 vCPU-hours."]}}